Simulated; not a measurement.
{"formula": "Nd3S4", "space_group": "I-43d", "property": "surface energy and work function", "of": {"face": "(1 0 0)", "terminations": ["Nd, with 2 S at 0.44 Å beneath it as cut", "2 S, with 2 Nd at 0.63 Å beneath it as cut"]}, "method": {"name": "r²SCAN on a slab", "program": "our DFT code", "known_error": "In our r²SCAN tests, work functions were 0.2 eV too low on average and up to 0.7 (37 faces of 16 crystals), and five elements' mean surface energies within 21% of measurement; compounds' are untested."}, "notes": ["The surface stress is rough: in our test on one face of a metal, it went from 0.8 to 1.9 N/m with the mesh and the thickness.", "The cut breaks 21.7 Nd–S (2.89 to 3.06 Å) bonds per nm², for the two new faces together.", "The slab's two sides differ, so its energy and stress are their means, and any pair of numbers is in the order of the terminations.", "The slab is bare and stoichiometric. A learned potential (PET-OMat) chose its cut and starting positions, from which r²SCAN relaxed it, with its middle held. A reconstruction may have been missed, and no other thickness was tried.", "The remaining notes are on the crystal's structure and ground state.", "Nd is calculated as trivalent, with its 4f electrons held in the core, so their moment and levels are left out. Its PAW file is pslibrary's, regenerated with an added f projector that was set by agreement with VASP."], "caution": "The crystal's structure or ground state is in some doubt; see the notes after the results.", "values": {"mean_surface_energy_J_per_m2": 0.82, "work_function_eV": [2.38, 3.01], "mean_tensile_surface_stress_averaged_over_directions_N_per_m": 0.5, "outer_atoms_move_out_from_slab_middle_A": [{"Nd": -0.35}, {"S": -0.04}]}, "structure": {"cell": {"a": 8.588}, "sites": [["Nd", "12a", 0.375, 0, 0.25], ["S", "16c", 0.0739, 0.0739, 0.0739]], "relaxed_in": "r²SCAN", "starting_structure": "a calculated one from the Materials Project", "slab": {"atoms": 42, "thickness_A": 12.9, "surface_cell": {"a": 8.59, "b": 8.59, "gamma": 90.0}}}, "ground_state": {"method": "r²SCAN", "program": "our DFT code", "energy_above_hull_meV_per_atom": 39, "magnetic_order_without_4f_moments": "none"}, "notes_on_the_results": {"notes": ["Another cut of this face gives 0.72 J/m², as the mean of its two sides.", "Another cut of this face gives 0.82 J/m².", "The remaining notes are on the crystal's structure and ground state.", "Learned potentials relaxed some other structures of this formula and put them higher, and DFT didn't calculate them, so one may still be lower."]}, "run_times": {"this_property": ["The learned potential PET-OMat, first guess at the structure, which DFT may not use (14 atoms): 9 s on 4 vCPUs (Intel Xeon).", "The learned potential PET-OMat, screening and relaxations of candidate slabs, 3 runs (at most 112 atoms): from 53 s (1 face) to 3.2 min (9 faces) on 16 vCPUs, summing to 5.1 min.", "Our DFT code, r²SCAN relaxation in a fixed cell, 7 runs (cell with vacuum): from 42 s (28 atoms, 25 k-points, 6 steps) to 5.1 min (42 atoms, 25 k-points, 8 steps) on 16 vCPUs, summing to 12 min.", "Our DFT code, r²SCAN single point, 10 runs: from 29 s (14 atoms, 784 k-points) to 4.0 min (42 atoms, 40 k-points, cell with vacuum) on 16 vCPUs, summing to 17 min.", "Our DFT code, r²SCAN single point (14 atoms, 704 k-points): 3.2 min on 4 vCPUs (Intel Xeon).", "Together these used 9.4 vCPU-hours.", "These runs were for 7 cuts of its faces together."]}}